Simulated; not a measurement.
{"formula": "FeZn13", "space_group": "C2/m", "property": "vacancy", "of": {"defect": "Zn vacancy", "site": ["Zn", "8j", 0.0754, 0.2854, 0.8059], "charge": 0}, "method": {"name": "r²SCAN supercell, relaxed in a fixed cell", "program": "dft", "known_error": "In 25 pure metals the vacancy's energy was 0.3 eV from the measured one on average and up to 1.1 eV off; no alloy or metallic compound was checked, and of magnetic compounds only two oxides, whose O vacancies were 0.3 and 0.9 eV too high."}, "notes": ["It is in a ferromagnetic supercell of 84 atoms that repeats every 10.0 Å.", "In the compound the chemical potential of Zn is at most its element's, and wherever it is lower, the vacancy costs less by as much.", "An element's sites are numbered in the order in which the structure lists them.", "The remaining notes are on the crystal's structure and ground state.", "r²SCAN can give a metal moments that are too large, or that the real one lacks, and can choose the wrong order."], "caution": "The crystal's structure or ground state is in some doubt; see the notes after the results.", "values": {"formation_energy_with_its_atom_put_in_its_element_eV": 0.46, "the_same_with_no_atom_moved_eV": 0.62, "element_as": "hcp Zn (space group P6_3/mmc)", "change_of_net_moment_muB": 0.2}, "structure": {"cell": {"a": 10.487, "b": 7.648, "c": 5.013, "beta": 100.86}, "sites": [["Fe", "2a", 0, 0, 0], ["Zn", "2c", 0, 0, 0.5], ["Zn", "4i", 0.2289, 0, 0.8845], ["Zn", "4i", 0.3841, 0, 0.5555], ["Zn", "8j", 0.0754, 0.2854, 0.8059], ["Zn", "8j", 0.1753, 0.184, 0.2992]], "relaxed_in": "r²SCAN", "starting_structure": "a measured one from the Crystallography Open Database"}, "ground_state": {"method": "r²SCAN", "program": "dft", "energy_above_hull_meV_per_atom": 0, "magnetic_order": "ferromagnetic"}, "notes_on_the_results": {"notes": ["Of the sites that DFT relaxed, the cheapest is Zn4.", "Relaxing moves the nearest atoms: 10 Zn by between 0.18 Å inwards and 0.02 Å outwards; 1 Fe by under 0.01 Å.", "A learned potential (PET-OMat) gave DFT its first guesses, and found no other low minimum by pushing the atoms around this vacancy. Also relaxed: Zn2, 0.01 eV higher (its largest move is Zn's 0.16 Å); Zn3, 0.06 eV higher (its largest move is Zn's 0.25 Å and its shortest new contact is Zn–Zn at 2.86 Å); Zn5, 0.12 eV higher (its largest move is Zn's 0.39 Å and its shortest new contact is Zn–Zn at 3.05 Å); Zn1, 0.41 eV higher. Part of that comparison is only on the relaxation's coarser k-points.", "The remaining notes are on the crystal's structure and ground state.", "Learned potentials relaxed some other structures of this formula and put them higher, and DFT didn't calculate them, so one may still be lower."]}, "run_times": {"this_property": ["The learned potential PET-OMat, relaxations of a supercell with a vacancy (83 atoms, 5 defect positions): 75 s on 16 vCPUs (AMD EPYC).", "r²SCAN relaxation in a fixed cell, 8 runs (16 k-points, spin-polarised): from 2.4 min (83 atoms, 6 steps) to 5.8 min (83 atoms, 5 steps) on 16 vCPUs, summing to 29 min.", "r²SCAN single point, 8 runs (spin-polarised): from 89 s (83 atoms, 16 k-points) to 18 min (83 atoms, 135 k-points) on 16 vCPUs, summing to 41 min.", "r²SCAN single point (14 atoms, 96 k-points, spin-polarised): 31 s on 4 vCPUs (AMD EPYC).", "r²SCAN single point, 2 runs (83 atoms, 135 k-points, spin-polarised): 9.3 to 14 min each on 32 vCPUs (AMD EPYC).", "Together these used 31 vCPU-hours.", "Its runs, timed or not, include those on the perfect crystal, but not any shared ones behind its element's energy."]}}